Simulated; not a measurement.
{"series": "abstraction by a radical, as the reaction changes (crystal: 3C-SiC; face: (001)-2×1; cover of the other sites: H; other atom's group: H; at a surface Si atom)", "what_changes": "the reaction", "about": "These values are gathered from the members' own records, and the series may have further members that aren't given here. A pair of members is compared in the methods that have both. The methods disagree on it if two put it in opposite orders, each by more than any stated margin, and it's otherwise too close to tell if one is within that margin. Signs are counted likewise. A percentage is null where the mean size is within the margin. Agreement between methods doesn't show that they're right.", "quantities": [{"quantity": "the barrier from the lowest earlier minimum on the surface to the saddle, in eV", "methods_and_checks": ["Plane-wave PAW DFT on slabs in the DFT code, with no zero-point terms. A learned potential proposed the structures, r²SCAN+rVV10 converged them, and any other method is a single point on those. This sort of step missed our check against measurements. Against 3 measured activation energies for an H atom to take hydrogen from silicon or diamond, with zero-point terms added and the lowest of our mechanisms for each, r²SCAN+rVV10 was off by 0.15 eV on average (131% of their mean size), and too low in each. Most of that error is diamond's, as silicon has almost no barrier. RPBE has no dispersion term, so can put a state that dispersion binds, as it does a large adsorbed molecule, far too high. The methods' agreement is therefore also counted without it."], "members": [{"member": "H(g) + CH₃* → CH₂* + H₂(g)", "note": "Its own record lists a doubt. It counts from the gas bound at another site.", "r²SCAN+rVV10": 0.82, "HSE06-D3(BJ)": 0.88, "rev-vdW-DF2": 0.79, "RPBE": 0.77}, {"member": "H(g) + CH₃* → CH₄(g)", "note": "Its own record lists a doubt. It counts from the gas bound at another site. Its radical was aimed by rule.", "r²SCAN+rVV10": 1.34, "HSE06-D3(BJ)": 1.4, "rev-vdW-DF2": 1.27, "RPBE": 1.19}, {"member": "H(g) + Cl* → HCl(g)", "r²SCAN+rVV10": 0.4, "HSE06-D3(BJ)": 0.53, "rev-vdW-DF2": 0.25, "RPBE": 0.27, "ωB97M-V": 0.7}, {"member": "H(g) + F* → HF(g)", "note": "No path was found."}, {"member": "H(g) + NH₂* → NH* + H₂(g)", "note": "Its own record lists a doubt. It counts from the gas bound at another site.", "r²SCAN+rVV10": 1.09, "HSE06-D3(BJ)": 1.2, "rev-vdW-DF2": 0.98, "RPBE": 0.92}, {"member": "H(g) + SiH₂Cl* → SiH₂* + HCl(g)", "r²SCAN+rVV10": 0.45, "HSE06-D3(BJ)": 0.56, "rev-vdW-DF2": 0.31, "RPBE": 0.32, "ωB97M-V": 0.7}, {"member": "H(g) + SiH₃* → SiH₂* + H₂(g)", "note": "A path with no barrier was found."}], "agreement": {"margin": 0.03, "all methods but RPBE": {"on_each_member's_sign": {"agree": 5, "disagree": 0}, "on_each_pair's_order": {"agree": 9, "disagree": 0, "too_close_to_tell": 1}}, "all methods": {"on_each_member's_sign": {"agree": 5, "disagree": 0}, "on_each_pair's_order": {"agree": 9, "disagree": 0, "too_close_to_tell": 1}}, "HSE06-D3(BJ) against r²SCAN+rVV10": {"on_each_member's_sign": {"agree": 5, "disagree": 0}, "on_each_pair's_order": {"agree": 9, "disagree": 0, "too_close_to_tell": 1}, "mean_difference": 0.094, "mean_absolute_difference_as_percent_of_the_mean_size": 11.5, "mean_absolute_difference_in_changes_between_members_as_percent_of_their_mean_size": 7.5}, "rev-vdW-DF2 against r²SCAN+rVV10": {"on_each_member's_sign": {"agree": 5, "disagree": 0}, "on_each_pair's_order": {"agree": 10, "disagree": 0}, "mean_difference": -0.1, "mean_absolute_difference_as_percent_of_the_mean_size": 12.2, "mean_absolute_difference_in_changes_between_members_as_percent_of_their_mean_size": 12.3}, "ωB97M-V against r²SCAN+rVV10": {"on_each_member's_sign": {"agree": 2, "disagree": 0}, "on_each_pair's_order": {"agree": 0, "disagree": 0, "too_close_to_tell": 1}, "mean_difference": 0.275, "mean_absolute_difference_as_percent_of_the_mean_size": 64.7, "mean_absolute_difference_in_changes_between_members_as_percent_of_their_mean_size": 100.0}, "RPBE against r²SCAN+rVV10": {"on_each_member's_sign": {"agree": 5, "disagree": 0}, "on_each_pair's_order": {"agree": 10, "disagree": 0}, "mean_difference": -0.126, "mean_absolute_difference_as_percent_of_the_mean_size": 15.4, "mean_absolute_difference_in_changes_between_members_as_percent_of_their_mean_size": 10.3}}}, {"quantity": "the largest rise on the whole way from the reactants to the products, any desorption included, in eV", "methods_and_checks": ["Plane-wave PAW DFT on slabs in the DFT code, with no zero-point terms. A learned potential proposed the structures, r²SCAN+rVV10 converged them, and any other method is a single point on those. This sort of step missed our check against measurements. Against 3 measured activation energies for an H atom to take hydrogen from silicon or diamond, with zero-point terms added and the lowest of our mechanisms for each, r²SCAN+rVV10 was off by 0.15 eV on average (131% of their mean size), and too low in each. Most of that error is diamond's, as silicon has almost no barrier. RPBE has no dispersion term, so can put a state that dispersion binds, as it does a large adsorbed molecule, far too high. The methods' agreement is therefore also counted without it."], "members": [{"member": "H(g) + CH₃* → CH₂* + H₂(g)", "note": "Its own record lists a doubt. It counts from the gas bound at another site.", "r²SCAN+rVV10": 0.82, "HSE06-D3(BJ)": 0.88, "rev-vdW-DF2": 0.79, "RPBE": 0.77}, {"member": "H(g) + CH₃* → CH₄(g)", "note": "Its own record lists a doubt. It counts from the gas bound at another site. Its radical was aimed by rule.", "r²SCAN+rVV10": 1.34, "HSE06-D3(BJ)": 1.4, "rev-vdW-DF2": 1.27, "RPBE": 1.19}, {"member": "H(g) + Cl* → HCl(g)", "r²SCAN+rVV10": 0.4, "HSE06-D3(BJ)": 0.53, "rev-vdW-DF2": 0.25, "RPBE": 0.31, "ωB97M-V": 0.72}, {"member": "H(g) + F* → HF(g)", "note": "No path was found."}, {"member": "H(g) + NH₂* → NH* + H₂(g)", "note": "Its own record lists a doubt. It counts from the gas bound at another site.", "r²SCAN+rVV10": 1.09, "HSE06-D3(BJ)": 1.2, "rev-vdW-DF2": 0.98, "RPBE": 0.92}, {"member": "H(g) + SiH₂Cl* → SiH₂* + HCl(g)", "r²SCAN+rVV10": 0.45, "HSE06-D3(BJ)": 0.56, "rev-vdW-DF2": 0.31, "RPBE": 0.42, "ωB97M-V": 0.74}, {"member": "H(g) + SiH₃* → SiH₂* + H₂(g)", "note": "No saddle was found.", "r²SCAN+rVV10": 0.0}], "agreement": {"margin": 0.03, "all methods but RPBE": {"on_each_member's_sign": {"agree": 5, "disagree": 0}, "on_each_pair's_order": {"agree": 9, "disagree": 0, "too_close_to_tell": 1}}, "all methods": {"on_each_member's_sign": {"agree": 5, "disagree": 0}, "on_each_pair's_order": {"agree": 9, "disagree": 0, "too_close_to_tell": 1}}, "HSE06-D3(BJ) against r²SCAN+rVV10": {"on_each_member's_sign": {"agree": 5, "disagree": 0}, "on_each_pair's_order": {"agree": 9, "disagree": 0, "too_close_to_tell": 1}, "mean_difference": 0.094, "mean_absolute_difference_as_percent_of_the_mean_size": 11.5, "mean_absolute_difference_in_changes_between_members_as_percent_of_their_mean_size": 7.5}, "rev-vdW-DF2 against r²SCAN+rVV10": {"on_each_member's_sign": {"agree": 5, "disagree": 0}, "on_each_pair's_order": {"agree": 10, "disagree": 0}, "mean_difference": -0.1, "mean_absolute_difference_as_percent_of_the_mean_size": 12.2, "mean_absolute_difference_in_changes_between_members_as_percent_of_their_mean_size": 12.3}, "ωB97M-V against r²SCAN+rVV10": {"on_each_member's_sign": {"agree": 2, "disagree": 0}, "on_each_pair's_order": {"agree": 0, "disagree": 0, "too_close_to_tell": 1}, "mean_difference": 0.305, "mean_absolute_difference_as_percent_of_the_mean_size": 71.8, "mean_absolute_difference_in_changes_between_members_as_percent_of_their_mean_size": 60.0}, "RPBE against r²SCAN+rVV10": {"on_each_member's_sign": {"agree": 5, "disagree": 0}, "on_each_pair's_order": {"agree": 10, "disagree": 0}, "mean_difference": -0.098, "mean_absolute_difference_as_percent_of_the_mean_size": 12.0, "mean_absolute_difference_in_changes_between_members_as_percent_of_their_mean_size": 15.1}}}, {"quantity": "the saddle's energy from the gas, in eV", "methods_and_checks": ["Plane-wave PAW DFT on slabs in the DFT code, with no zero-point terms. A learned potential proposed the structures, r²SCAN+rVV10 converged them, and any other method is a single point on those. This sort of step missed our check against measurements. Against 3 measured activation energies for an H atom to take hydrogen from silicon or diamond, with zero-point terms added and the lowest of our mechanisms for each, r²SCAN+rVV10 was off by 0.15 eV on average (131% of their mean size), and too low in each. Most of that error is diamond's, as silicon has almost no barrier. RPBE has no dispersion term, so can put a state that dispersion binds, as it does a large adsorbed molecule, far too high. The methods' agreement is therefore also counted without it."], "members": [{"member": "H(g) + CH₃* → CH₂* + H₂(g)", "note": "Its own record lists a doubt.", "r²SCAN+rVV10": 0.13, "HSE06-D3(BJ)": 0.29, "rev-vdW-DF2": 0.06, "RPBE": 0.26}, {"member": "H(g) + CH₃* → CH₄(g)", "note": "Its own record lists a doubt. Its radical was aimed by rule.", "r²SCAN+rVV10": 0.66, "HSE06-D3(BJ)": 0.82, "rev-vdW-DF2": 0.54, "RPBE": 0.68}, {"member": "H(g) + Cl* → HCl(g)", "r²SCAN+rVV10": 0.33, "HSE06-D3(BJ)": 0.49, "rev-vdW-DF2": 0.18, "RPBE": 0.31, "ωB97M-V": 0.72}, {"member": "H(g) + F* → HF(g)", "note": "No path was found."}, {"member": "H(g) + NH₂* → NH* + H₂(g)", "note": "Its own record lists a doubt.", "r²SCAN+rVV10": 0.26, "HSE06-D3(BJ)": 0.48, "rev-vdW-DF2": 0.11, "RPBE": 0.28}, {"member": "H(g) + SiH₂Cl* → SiH₂* + HCl(g)", "r²SCAN+rVV10": 0.36, "HSE06-D3(BJ)": 0.52, "rev-vdW-DF2": 0.23, "RPBE": 0.42, "ωB97M-V": 0.74}, {"member": "H(g) + SiH₃* → SiH₂* + H₂(g)", "note": "A path with no barrier was found."}], "agreement": {"margin": 0.03, "all methods but RPBE": {"on_each_member's_sign": {"agree": 5, "disagree": 0}, "on_each_pair's_order": {"agree": 8, "disagree": 0, "too_close_to_tell": 2}}, "all methods": {"on_each_member's_sign": {"agree": 5, "disagree": 0}, "on_each_pair's_order": {"agree": 7, "disagree": 0, "too_close_to_tell": 3}}, "HSE06-D3(BJ) against r²SCAN+rVV10": {"on_each_member's_sign": {"agree": 5, "disagree": 0}, "on_each_pair's_order": {"agree": 8, "disagree": 0, "too_close_to_tell": 2}, "mean_difference": 0.172, "mean_absolute_difference_as_percent_of_the_mean_size": 49.4, "mean_absolute_difference_in_changes_between_members_as_percent_of_their_mean_size": 10.3}, "rev-vdW-DF2 against r²SCAN+rVV10": {"on_each_member's_sign": {"agree": 5, "disagree": 0}, "on_each_pair's_order": {"agree": 9, "disagree": 0, "too_close_to_tell": 1}, "mean_difference": -0.124, "mean_absolute_difference_as_percent_of_the_mean_size": 35.6, "mean_absolute_difference_in_changes_between_members_as_percent_of_their_mean_size": 16.4}, "ωB97M-V against r²SCAN+rVV10": {"on_each_member's_sign": {"agree": 2, "disagree": 0}, "on_each_pair's_order": {"agree": 0, "disagree": 0, "too_close_to_tell": 1}, "mean_difference": 0.385, "mean_absolute_difference_as_percent_of_the_mean_size": 111.6, "mean_absolute_difference_in_changes_between_members_as_percent_of_their_mean_size": null}, "RPBE against r²SCAN+rVV10": {"on_each_member's_sign": {"agree": 5, "disagree": 0}, "on_each_pair's_order": {"agree": 7, "disagree": 0, "too_close_to_tell": 3}, "mean_difference": 0.042, "mean_absolute_difference_as_percent_of_the_mean_size": 14.4, "mean_absolute_difference_in_changes_between_members_as_percent_of_their_mean_size": 29.3}}}, {"quantity": "the adsorption energy, in eV", "methods_and_checks": ["Plane-wave PAW DFT on slabs in the DFT code, with no zero-point terms. A learned potential proposed the structures, r²SCAN+rVV10 converged them, and any other method is a single point on those. This sort of step missed our check against measurements. Against 3 measured activation energies for an H atom to take hydrogen from silicon or diamond, with zero-point terms added and the lowest of our mechanisms for each, r²SCAN+rVV10 was off by 0.15 eV on average (131% of their mean size), and too low in each. Most of that error is diamond's, as silicon has almost no barrier. RPBE has no dispersion term, so can put a state that dispersion binds, as it does a large adsorbed molecule, far too high. The methods' agreement is therefore also counted without it."], "members": [{"member": "H(g) + CH₃* → CH₂* + H₂(g)", "note": "Its own record lists a doubt. In its adsorbed state the surface is already a radical, so the gas has begun to react.", "r²SCAN+rVV10": -0.69, "HSE06-D3(BJ)": -0.59, "rev-vdW-DF2": -0.74, "RPBE": -0.51}, {"member": "H(g) + CH₃* → CH₄(g)", "note": "Its own record lists a doubt. Its radical was aimed by rule. In its adsorbed state the surface is already a radical, so the gas has begun to react.", "r²SCAN+rVV10": -0.68, "HSE06-D3(BJ)": -0.58, "rev-vdW-DF2": -0.73, "RPBE": -0.51}, {"member": "H(g) + Cl* → HCl(g)", "r²SCAN+rVV10": -0.07, "HSE06-D3(BJ)": -0.04, "rev-vdW-DF2": -0.07, "RPBE": 0.04, "ωB97M-V": 0.02}, {"member": "H(g) + NH₂* → NH* + H₂(g)", "note": "Its own record lists a doubt. In its adsorbed state the surface is already a radical, so the gas has begun to react.", "r²SCAN+rVV10": -0.83, "HSE06-D3(BJ)": -0.72, "rev-vdW-DF2": -0.87, "RPBE": -0.64}, {"member": "H(g) + SiH₂Cl* → SiH₂* + HCl(g)", "r²SCAN+rVV10": -0.09, "HSE06-D3(BJ)": -0.04, "rev-vdW-DF2": -0.09, "RPBE": 0.1, "ωB97M-V": 0.03}], "agreement": {"margin": 0.03, "all methods but RPBE": {"on_each_member's_sign": {"agree": 3, "disagree": 0, "too_close_to_tell": 2}, "on_each_pair's_order": {"agree": 8, "disagree": 0, "too_close_to_tell": 2}}, "all methods": {"on_each_member's_sign": {"agree": 3, "disagree": 2}, "on_each_pair's_order": {"agree": 8, "disagree": 0, "too_close_to_tell": 2}}, "HSE06-D3(BJ) against r²SCAN+rVV10": {"on_each_member's_sign": {"agree": 5, "disagree": 0}, "on_each_pair's_order": {"agree": 8, "disagree": 0, "too_close_to_tell": 2}, "mean_difference": 0.078, "mean_absolute_difference_as_percent_of_the_mean_size": 16.5, "mean_absolute_difference_in_changes_between_members_as_percent_of_their_mean_size": 9.9}, "rev-vdW-DF2 against r²SCAN+rVV10": {"on_each_member's_sign": {"agree": 5, "disagree": 0}, "on_each_pair's_order": {"agree": 8, "disagree": 0, "too_close_to_tell": 2}, "mean_difference": -0.028, "mean_absolute_difference_as_percent_of_the_mean_size": 5.9, "mean_absolute_difference_in_changes_between_members_as_percent_of_their_mean_size": 7.1}, "ωB97M-V against r²SCAN+rVV10": {"on_each_member's_sign": {"agree": 0, "disagree": 0, "too_close_to_tell": 2}, "on_each_pair's_order": {"agree": 0, "disagree": 0, "too_close_to_tell": 1}, "mean_difference": 0.105, "mean_absolute_difference_as_percent_of_the_mean_size": 131.3, "mean_absolute_difference_in_changes_between_members_as_percent_of_their_mean_size": null}, "RPBE against r²SCAN+rVV10": {"on_each_member's_sign": {"agree": 3, "disagree": 2}, "on_each_pair's_order": {"agree": 8, "disagree": 0, "too_close_to_tell": 2}, "mean_difference": 0.168, "mean_absolute_difference_as_percent_of_the_mean_size": 35.6, "mean_absolute_difference_in_changes_between_members_as_percent_of_their_mean_size": 8.5}}}, {"quantity": "the reaction energy, in eV", "methods_and_checks": ["Plane-wave PAW DFT on slabs in the DFT code, with no zero-point terms. A learned potential proposed the structures, r²SCAN+rVV10 converged them, and any other method is a single point on those. This sort of step missed our check against measurements. Against 3 measured activation energies for an H atom to take hydrogen from silicon or diamond, with zero-point terms added and the lowest of our mechanisms for each, r²SCAN+rVV10 was off by 0.15 eV on average (131% of their mean size), and too low in each. Most of that error is diamond's, as silicon has almost no barrier. RPBE has no dispersion term, so can put a state that dispersion binds, as it does a large adsorbed molecule, far too high. The methods' agreement is therefore also counted without it."], "members": [{"member": "H(g) + CH₃* → CH₂* + H₂(g)", "note": "Its own record lists a doubt.", "r²SCAN+rVV10": -0.4, "HSE06-D3(BJ)": -0.18, "rev-vdW-DF2": -0.45, "RPBE": -0.4}, {"member": "H(g) + CH₃* → CH₄(g)", "note": "Its own record lists a doubt. Its radical was aimed by rule.", "r²SCAN+rVV10": -1.27, "HSE06-D3(BJ)": -1.07, "rev-vdW-DF2": -1.37, "RPBE": -1.66}, {"member": "H(g) + Cl* → HCl(g)", "r²SCAN+rVV10": -0.11, "HSE06-D3(BJ)": 0.07, "rev-vdW-DF2": -0.26, "RPBE": -0.52, "ωB97M-V": 0.07}, {"member": "H(g) + F* → HF(g)", "r²SCAN+rVV10": 0.31, "HSE06-D3(BJ)": 0.3, "rev-vdW-DF2": 0.1, "RPBE": -0.04, "ωB97M-V": 0.43}, {"member": "H(g) + NH₂* → NH* + H₂(g)", "note": "Its own record lists a doubt.", "r²SCAN+rVV10": -0.19, "HSE06-D3(BJ)": 0.09, "rev-vdW-DF2": -0.35, "RPBE": -0.35}, {"member": "H(g) + SiH₂Cl* → SiH₂* + HCl(g)", "r²SCAN+rVV10": 0.05, "HSE06-D3(BJ)": 0.11, "rev-vdW-DF2": -0.07, "RPBE": -0.2, "ωB97M-V": 0.2}, {"member": "H(g) + SiH₃* → SiH₂* + H₂(g)", "r²SCAN+rVV10": -0.86, "HSE06-D3(BJ)": -0.76, "rev-vdW-DF2": -0.94, "RPBE": -0.89, "ωB97M-V": -0.67}], "agreement": {"margin": 0.03, "all methods but RPBE": {"on_each_member's_sign": {"agree": 4, "disagree": 3}, "on_each_pair's_order": {"agree": 19, "disagree": 0, "too_close_to_tell": 2}}, "all methods": {"on_each_member's_sign": {"agree": 3, "disagree": 4}, "on_each_pair's_order": {"agree": 18, "disagree": 2, "too_close_to_tell": 1}}, "HSE06-D3(BJ) against r²SCAN+rVV10": {"on_each_member's_sign": {"agree": 5, "disagree": 2}, "on_each_pair's_order": {"agree": 19, "disagree": 0, "too_close_to_tell": 2}, "mean_difference": 0.147, "mean_absolute_difference_as_percent_of_the_mean_size": 32.9, "mean_absolute_difference_in_changes_between_members_as_percent_of_their_mean_size": 18.8}, "rev-vdW-DF2 against r²SCAN+rVV10": {"on_each_member's_sign": {"agree": 6, "disagree": 1}, "on_each_pair's_order": {"agree": 21, "disagree": 0}, "mean_difference": -0.124, "mean_absolute_difference_as_percent_of_the_mean_size": 27.3, "mean_absolute_difference_in_changes_between_members_as_percent_of_their_mean_size": 10.1}, "ωB97M-V against r²SCAN+rVV10": {"on_each_member's_sign": {"agree": 3, "disagree": 1}, "on_each_pair's_order": {"agree": 6, "disagree": 0}, "mean_difference": 0.16, "mean_absolute_difference_as_percent_of_the_mean_size": 48.1, "mean_absolute_difference_in_changes_between_members_as_percent_of_their_mean_size": 6.5}, "RPBE against r²SCAN+rVV10": {"on_each_member's_sign": {"agree": 5, "disagree": 2}, "on_each_pair's_order": {"agree": 19, "disagree": 2}, "mean_difference": -0.227, "mean_absolute_difference_as_percent_of_the_mean_size": 49.8, "mean_absolute_difference_in_changes_between_members_as_percent_of_their_mean_size": 31.2}}}]}